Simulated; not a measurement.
{"step": "SiH4* → SiH3* + H*", "covered_by": "I*, 7 in the cell, or 6.2 a nm²", "face": "Mo(110)", "about": "Part of a network of reactions for the thermal atomic layer deposition of Mo on itself. The slab was cut from the crystal at rev-vdW-DF2's lattice (a = 3.149 Å), and is 6.7 Å thick, with its lowest 50% of atoms held. In rev-vdW-DF2's tests of this slab with Cl, CO and an adatom, a finer k-mesh than the energies' moved an energy of adsorption by up to 0.03 eV (1.5%), a wider cell (where the site was the same) by 0.02 eV (0.8%), and more held layers by 0.02 eV (0.9%), where the percentages are of those energies' mean size. ", "method": "Plane-wave PAW DFT in our DFT code. rev-vdW-DF2 made the structures and vibrations, from starts that learned potentials proposed, and r²SCAN+rVV10, optB88-vdW and RPBE are single points on those structures. optB88-vdW is close kin to rev-vdW-DF2, so their agreement shows little. RPBE has no dispersion, so it binds large fragments too weakly, to the slab and to each other. A star marks what is adsorbed. Energies are electronic, with no zero-point energy unless they say so. PET-MAD ran with D3 dispersion. The slab is Mo64, with its lowest 32 atoms held, in a cell of 1.12 nm² by 25 Å, with a dipole correction. Its k-mesh is 2×2 shifted for structures and 3×3 for energies, which are extrapolated from a Gaussian smearing of 0.2 eV. Each energy had a search for lower electronic states. rev-vdW-DF2's also tested for a magnet, and the other methods have spin only where it found one. In a bond or a structure the slab's atoms are marked (s) and the layer's (l), and z is from the slab's highest atom under the layer alone. Atoms count as bonded within 1.22 times the sum of their covalent radii plus 0.1 Å, and hollows of different stacking aren't told apart. Wavenumbers are with the slab held still, so by the reduced mass the stretch of a bond to one of its atoms is too low, by up to about half where that atom is much the lighter. The layer is held still too, so the stretch of a heavy atom's bond to one of its light atoms can be several times too low. The layer's copies are spectators, and whatever the equation names is added to them. Every structure has that same count, which stay whole on the slab but are arranged anew, and its energy is taken against the layer alone, as its own search arranged it, which needn't be the lowest way. What is added can squeeze the spectators into the rest of a small cell, which can cost more than on a wide face at this coverage. Only a metal atom that is added, bare or in a complex, may bond to spectators, and not if one of its ligands is their like. Any other bond to one counts as another species, and so as another step. Whether such a layer would form, or last at a process's temperature, isn't tested here. Each reactant and product is at its lowest found, in a cell of its own with the whole layer. But SiH4* was sought by landing the free molecule, so a lower form may lie behind a barrier. A path may pass through such a form, and the values still count from the given one.", "the_layer_alone_in_rev-vdW-DF2": {"copies_by_their_bonds": {"I to 3 Mo": 6, "I to 4 Mo": 1}}, "search": "The learned potential PET-MAD began 18 scans and 40 guesses with the bonds half made, tried tops in 32 further arrangements of the spectators, and refined the lowest. DFT tried 2 of its lowest paths, and a lower one may exist. Moves between sites, of the spectators too, are taken to be faster than the step.", "known_errors": ["Against 15 barriers of small molecules on Ru, Rh, Ir and NiAl, derived from measurements (three are those of functionals that match molecular beams, one of them RPBE), the mean absolute error was 0.41 eV (46% of the mean size) in rev-vdW-DF2, 0.50 (55%) in r²SCAN+rVV10, 0.35 (39%) in optB88-vdW and 0.16 (18%) in RPBE. On average rev-vdW-DF2 put the 7 from the gas 0.56 eV (77%) too low, the 5 splittings on the surface 0.29 eV (31%) too low and the 3 recombinations 0.28 eV (22%) too high. In rev-vdW-DF2, 29 differences between them of over 0.2 eV (0.87 on average) were 58% off, and 86% had the right sign. So rev-vdW-DF2 missed our pass mark (0.2 eV and 25%, with differences under 50% off and 85% right in sign). RPBE met it. Trends between faces are barely tested. No measured case had a halogen, a precursor or a large ligand, or was on Mo or a silicide.", "That check is of clean faces. Among spectators only two values were checked, water's binding among O on Ru and CO's barrier to burning among O on Rh (with 0.44 of a layer, against the measured 0.5), and the mean absolute error was 0.18 eV (20% of the mean size) in rev-vdW-DF2, 0.33 (37%) in r²SCAN+rVV10, 0.18 (21%) in optB88-vdW and 0.27 (30%) in RPBE. These are too few for a pass.", "A lower arrangement may exist. A fragment that is no step's reactant has seldom had such a start.", "Of 161 random states and tops on covered faces, a search twice as long from another seed found one lower by over 0.1 eV for 29 (18%), by 1.12 eV at most, and only a higher one for 25. It found one for 1 of the 2 that had none.", "In 14 random cases with no spin in the narrower cells, VASP's r²SCAN+rVV10 gave the saddles' heights over their two ends within 0.008 eV of this program's on average (1.0% of their mean size), and 0.04 eV at worst."], "outcome": "The top is a saddle that was converged on DFT's forces, with a negative curvature along its mode. DFT relaxations from its two sides gave the structures before and after it. Those could stop at 0.05 eV/Å, so either may be a shelf and no true minimum. The saddle's mode hardly changes the reacting Si–H distance, so it's mainly another motion, such as a turn, a slide or an approach to the slab.", "top_above_the_reactants_eV": {"covered": {"rev-vdW-DF2": 0.25, "r²SCAN+rVV10": 0.35, "optB88-vdW": 0.06, "RPBE": 0.26, "range": "0.29 eV, 126% of their mean size (0.29 eV without RPBE)"}, "clean": {"rev-vdW-DF2": 0.0, "r²SCAN+rVV10": 0.0, "optB88-vdW": 0.0, "RPBE": 0.0}}, "top_above_the_free_molecule_eV": {"covered": {"rev-vdW-DF2": -0.12, "r²SCAN+rVV10": -0.15, "optB88-vdW": -0.13, "RPBE": 0.76, "range": "0.91 eV, 314% of their mean size (0.03 eV without RPBE)", "signs": "differ, but only by RPBE's"}, "clean": {"rev-vdW-DF2": -2.45, "r²SCAN+rVV10": -2.78, "optB88-vdW": -2.26, "RPBE": -1.83}}, "top_above_the_products_eV": {"covered": {"rev-vdW-DF2": 1.3, "r²SCAN+rVV10": 1.43, "optB88-vdW": 1.12, "RPBE": 1.19, "range": "0.31 eV, 25% of their mean size (0.31 eV without RPBE)"}, "clean": {"rev-vdW-DF2": 0.37, "r²SCAN+rVV10": 0.4, "optB88-vdW": 0.36, "RPBE": 0.36}}, "reaction_energy_eV": {"covered": {"rev-vdW-DF2": -1.05, "r²SCAN+rVV10": -1.08, "optB88-vdW": -1.06, "RPBE": -0.93, "range": "0.15 eV, 15% of their mean size (0.03 eV without RPBE)", "signs": "agree"}, "clean": {"rev-vdW-DF2": -0.37, "r²SCAN+rVV10": -0.39, "optB88-vdW": -0.36, "RPBE": -0.36}}, "rise_of_the_top_from_the_clean_face_eV": {"rev-vdW-DF2": 2.32, "r²SCAN+rVV10": 2.63, "optB88-vdW": 2.13, "RPBE": 2.59, "range": "0.50 eV, 21% of their mean size (0.50 eV without RPBE)", "signs": "agree"}, "rates": {"about": "By transition-state theory, at kT/h over the highest in free energy of the top and the two sides, with no tunnelling, diffusion or count of equivalent paths. Where two fragments meet, a constant is per site, and is to be multiplied by both coverages. The adsorbate's atoms vibrate harmonically on a rigid slab, with imaginary modes and those under 50 cm⁻¹ raised to that, which understates the entropy of what is loosely bound. They leave out the layer's own vibrations and the entropy of its arrangements.", "°C": [200, 300, 400], "forward": {"rev-vdW-DF2_zero_point_change_to_the_top_eV": -0.04, "rev-vdW-DF2_prefactor_over_the_top_at_300_°C_per_s": "9.7e+13", "log10_rate_constant_per_s": {"rev-vdW-DF2": [11.7, 12.2, 12.5], "r²SCAN+rVV10": [10.6, 11.3, 11.8], "optB88-vdW": [13.0, 13.1, 13.1], "RPBE": [11.6, 12.1, 12.5], "range": [2.4, 1.8, 1.3], "range_without_RPBE": [2.4, 1.8, 1.3]}}, "backward": {"rev-vdW-DF2_zero_point_change_to_the_top_eV": 0.01, "rev-vdW-DF2_prefactor_over_the_top_at_300_°C_per_s": "3.9e+13", "log10_rate_constant_per_s": {"rev-vdW-DF2": [-0.4, 2.1, 3.9], "r²SCAN+rVV10": [-1.8, 0.9, 2.9], "optB88-vdW": [0.8, 2.9, 4.4], "RPBE": [0.8, 3.1, 4.7], "range": [2.6, 2.2, 1.8], "range_without_RPBE": [2.6, 2.0, 1.5]}}, "from_the_gas": {"about": "Of an ideal gas that is trapped at every collision, and then either leaves or takes this step, on 15 sites a nm². It assumes a free way to where the path begins, which may be a ready hole in the layer, so the real chance may be orders of magnitude lower.", "collisions_per_site_and_s_at_10_Pa": [14000.0, 13000.0, 12000.0], "log10_chance_per_collision_if_the_way_in_is_free": {"rev-vdW-DF2": [-1.9, -2.0, -2.0], "r²SCAN+rVV10": [-1.6, -1.7, -1.8], "optB88-vdW": [-2.5, -2.7, -2.7], "RPBE": [-11.3, -9.7, -8.6], "range": [9.7, 8.0, 6.8], "range_without_RPBE": [0.9, 1.0, 0.9]}}}, "in_rev-vdW-DF2": {"apart": {"SiH4*": "Si to 4 Mo; H to 1 Mo (×3)", "H*": "H to 3 Mo", "SiH3*": "Si to 2 Mo; H to 1 Mo"}, "along_the_path": {"before": {"eV_against_the_top_on_the_structures_mesh": -0.03, "parting_Si1–H5_Å": 1.52, "bonded": "H to 1 Mo"}, "top": {"eV_against_the_top_on_the_structures_mesh": 0.0, "parting_Si1–H5_Å": 1.55, "bonded": "Si to 1 Mo; H to 1 Mo"}, "after": {"eV_against_the_top_on_the_structures_mesh": -0.63, "parting_Si1–H5_Å": 2.82, "bonded": "Si to 3 Mo; H to 3 Mo"}}, "at_the_top": {"bonds_to_the_slab_Å": {"Si1–Mo(s)": [3.18], "H5–Mo(s)": [1.92]}, "own_bonds_Å": {"Si1–H2": 1.5, "Si1–H3": 1.48, "Si1–H4": 1.48, "Si1–H5": 1.55}, "bader_charge_e": -0.09, "bader_charges_e": {"Si1": 2.55, "H2": -0.65, "H3": -0.66, "H4": -0.66, "H5": -0.67}, "work_function_eV": {"the_layer_alone": 4.12, "with_it": 4.04}, "wavenumbers_cm-1": "53i 109 141 154 228 473 637 794 875 897 1009 1863 2132 2219 2238", "to_the_nearest_spectators_Å": ["H3–I(l) 2.84", "H4–I(l) 2.85", "Si1–I(l) 3.67"], "structure_Å": "Si1 0.00 0.00 3.06; H2 -0.97 0.64 4.00; H3 -0.02 -1.46 3.29; H4 1.34 0.57 3.30; H5 -0.68 0.47 1.75; Mo(s) -0.28 0.19 -0.11; I(l) 0.48 -4.04 2.20; I(l) 3.96 0.89 2.21; I(l) -3.18 -1.63 2.25"}}, "notes": ["The clean face's top is no saddle.", "The two faces' tops are bound in unlike ways, so their difference includes a change of path.", "In RPBE the reactant lies above the free molecule at this structure, so barriers and rates from that state mean little there."], "doubts": ["The barrier to getting through the layer from the gas has no estimate here, and may be what limits this step.", "Some of these results are doubtful; see the notes after them."], "notes_on_the_results": {"doubts": ["On PET-MAD 30 of 56 starts of SiH4* broke up, so it may split where it reaches the slab, as most of those starts put it in a ready hole in the layer. Its state is only the lowest that stayed whole.", "In rev-vdW-DF2 1 of 2 starts of SiH4* on the clean face didn't stay as they were. The lowest of those became SiH3* + H*, 0.32 eV below the given state, which may be short-lived.", "On PET-MAD 29 of 32 starts of SiH4* on the clean face broke up, so it may split as it lands. Its state is only the lowest that stayed whole.", "In rev-vdW-DF2 1 of 2 starts of SiH3* didn't stay as they were. The lowest of those became SiH2* + H*, 0.39 eV below the given state, which may be short-lived."]}, "run_times": ["a search for a fragment's layers with the learned potential PET-MAD (74 atoms): 528 s on 16 vCPUs (AMD EPYC).", "anneals by molecular dynamics, and relaxations with a learned potential, and not DFT (71 atoms): 73 s on one shared H100.", "relaxations with a learned potential, and not DFT (71 atoms): 1 s on one shared H100.", "rev-vdW-DF2 relaxation of a slab in our DFT code, 5 runs (71 atoms): 49 to 175 s each on 16 vCPUs (AMD EPYC, Intel Xeon).", "rev-vdW-DF2 single point on a slab in our DFT code, with a search for lower electronic states, 4 runs (71 to 76 atoms): 24 to 1,213 s each on 16 vCPUs (AMD EPYC, Intel Xeon).", "a search for a fragment's poses with the learned potential PET-MAD (69 atoms): 153 s on 16 vCPUs (AMD EPYC).", "a search for a step's saddles with the learned potential PET-MAD, 2 runs (69 to 76 atoms): 447 to 562 s each on 16 vCPUs (AMD EPYC).", "a search for a fragment's poses among spectators with the learned potential PET-MAD (76 atoms): 516 s on 16 vCPUs (Intel Xeon).", "rev-vdW-DF2 search for a saddle and its ends in our DFT code, with the learned potential PET-MAD choosing the steps (76 atoms): 602 s on 16 vCPUs (AMD EPYC).", "r²SCAN+rVV10 single point on a slab in our DFT code, with a search for lower electronic states, 2 runs (71 to 76 atoms): 188 to 271 s each on 16 vCPUs (AMD EPYC).", "optB88-vdW single point on a slab in our DFT code, with a search for lower electronic states, 2 runs (71 to 76 atoms): 50 to 112 s each on 16 vCPUs (AMD EPYC, Intel Xeon).", "RPBE single point on a slab in our DFT code, with a search for lower electronic states, 2 runs (71 to 76 atoms): 38 to 43 s each on 16 vCPUs (AMD EPYC).", "rev-vdW-DF2 force constants of an adsorbate by finite differences in our DFT code (76 atoms): 739 s on 16 vCPUs (Intel Xeon)."]}